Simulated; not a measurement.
{"material": "AuSn₄ with Pd on 1 of 4 Au sites and Pb on 5 of 16 Sn sites", "family": "alloyed compounds of solder joints and wire bonds", "design": {"compound": "AuSn4", "pad_additive": "Pd", "pad_percent": 30, "solder_additive": "Pb", "solder_percent": 30}, "formula": "Au3PdSn11Pb5", "started_from": "a measured structure of the plain compound (Journal of the Less Common Metals, 1984; Crystallography Open Database 1510307)", "space_group_of_that_start": "Aea2", "method": "r²SCAN, at 0 K, with the cell and atoms relaxed and without spin–orbit coupling", "check_against_measurements": {"summary": "For plain compounds the change of volume passed its check against diffraction, where differences between two missed by 1.6 percentage points (root mean square, 106 crystals), or 2.1 for those of Fe and Co (19). So did an additive's effect on it in alloys without Fe or Co, missing by 0.8 in 10 series. The heat was compared with calorimetry on 52 crystals, and on 11 additions, whose effects it missed by 3.7 kJ for each mole of atoms, against a bar of 2.5, and the energy above rivals is unchecked.", "properties": {"change of volume": {"bar": "missed, with an error in an additive's effect of 1.01 percentage points in alloys with Fe or Co, the only ones that missed, against a bar of 1 and 1.7 for predicting no change", "least_change_taken_as_resolved": "2.2 percentage points"}, "heat of reaction": {"bar": "missed, with an error in a change of 11 kJ for each mole of atoms, against a bar of 8 and 27 for predicting no change", "least_change_taken_as_resolved": "11.1 kJ/mol of atoms"}}}, "warnings": "The compound is in the lowest of the ordered structures that were tried, which isn't always the one that is known, and it may form only when hot or under pressure. Most measured compounds of Cu, Ni, Fe and Co give out more heat than is calculated, so a positive heat needn't mean that one doesn't form. The rivals are the elements and a list of binary compounds, calculated in the same way, with no solid solutions or ternary compounds. Phonons aren't tested.", "volume_change_on_forming_from_the_solid_elements_percent": 0.33, "heat_of_formation_kJ_per_mole_of_atoms": -10.23, "energy_above_its_rivals_kJ_per_mole_of_atoms": 3.28, "rivals_lowest_mixture_by_shares_of_the_atoms": {"Sn": 0.15, "Pb": 0.25, "AuSn2": 0.45, "PdSn2": 0.15}, "largest_move_of_an_atom_on_relaxing_angstrom": 0.3, "largest_strain_of_the_cells_shape_percent": 1.4, "passes_the_test_of_stability": true, "test_of_stability": "On relaxing, no atom moves by over 0.6 Å and the cell's shape strains by at most 12%. The crystal also lies at most 5 kJ for each mole of atoms above its rivals, or, if the compound without additives already lies above its own rivals, at most 5 kJ more than that.", "volume_cubic_angstrom_per_atom": 26.413, "density_g_per_cm3": 9.553, "structure_before_relaxing": {"cell_angstrom": [[6.8502, 0.0, 0.0], [3.2404, 8.8451, 0.0], [3.2404, -1.181, 8.7659]], "symbols": ["Au", "Au", "Pb", "Sn", "Sn", "Sn", "Sn", "Pb", "Sn", "Pb", "Au", "Pd", "Sn", "Sn", "Sn", "Sn", "Sn", "Pb", "Sn", "Pb"], "fractional_positions": [[0.0, 0.0, 0.0], [0.0, 0.5, -0.0], [0.2416, 0.1913, 0.0274], [0.2416, 0.6879, 0.8518], [0.2416, 0.5274, 0.1913], [0.2416, 0.3518, 0.6879], [0.7182, 0.48695, 0.31815], [0.7182, 0.65395, 0.82275], [0.7182, 0.31815, 0.98695], [0.7182, 0.82275, 0.15395], [0.0, 0.5, 0.5], [0.0, -0.0, 0.5], [0.2416, 0.6913, 0.5274], [0.2416, 0.1879, 0.3518], [0.2416, 0.0274, 0.6913], [0.2416, 0.8518, 0.1879], [0.7182, 0.98695, 0.81815], [0.7182, 0.15395, 0.32275], [0.7182, 0.81815, 0.48695], [0.7182, 0.32275, 0.65395]]}, "structure_after_relaxing": {"cell_angstrom": [[6.8794, 0.0637, 0.055], [3.3354, 8.8446, 0.0015], [3.3121, -1.1713, 8.7424]], "symbols": ["Au", "Au", "Pb", "Sn", "Sn", "Sn", "Sn", "Pb", "Sn", "Pb", "Au", "Pd", "Sn", "Sn", "Sn", "Sn", "Sn", "Pb", "Sn", "Pb"], "fractional_positions": [[0.00386, -0.00011, -0.00915], [-0.00953, 0.50235, 0.00531], [0.27623, 0.17726, 0.01995], [0.20746, 0.69083, 0.84938], [0.24992, 0.52542, 0.17917], [0.21618, 0.35641, 0.6907], [0.74124, 0.49462, 0.31981], [0.6965, 0.65878, 0.82363], [0.74526, 0.31599, 0.99676], [0.69492, 0.83064, 0.16621], [0.0064, 0.50418, 0.49229], [0.00161, -0.00705, 0.50172], [0.24818, 0.68981, 0.51873], [0.21595, 0.18523, 0.3654], [0.24498, 0.02749, 0.67389], [0.20261, 0.85672, 0.19727], [0.76825, 0.9736, 0.80144], [0.71108, 0.1634, 0.33068], [0.74439, 0.82162, 0.4926], [0.71294, 0.31318, 0.66461]]}, "additives_sites": "One ordered arrangement, the lowest that the learned potential PET-MAD found on relaxing candidates. It also gave the starting volume.", "run_times": ["search of arrangements with the learned potential PET-MAD (20 atoms): 89 s on 16 vCPUs (AMD EPYC).", "r²SCAN relaxation of the cell, 2 runs (20 atoms): 1,132 to 1,475 s each on 16 vCPUs (AMD EPYC, Intel Xeon).", "r²SCAN bands in the DFT code (20 atoms): 180 s on 16 vCPUs (AMD EPYC)."]}